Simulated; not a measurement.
{"formula": "K3GdBr6", "space_group": "C2", "property": "lattice thermal conductivity", "of": {"temperature_K": 300}, "method": {"name": "the phonons' Boltzmann equation by relaxation times, with three-phonon and isotope scattering but none by spins, and wave-like tunnelling between branches, on forces from r²SCAN+rVV10", "program": "The DFT code and phono3py 4.13, with our own scripts for the force constants", "known_error": "In our tests near 300 K, some in PBEsol, crystals that were too anharmonic for this method or had imaginary modes came out at 0.3 to 4 times the measured value."}, "notes": ["The crystal is taken as perfectly ordered, and any mixing of its elements on one kind of site, as in a solid solution, would usually lower the conductivity, and greatly if their masses differ widely.", "The forces are those of the ferromagnetic state that was calculated, at 0 K. Heat that the spins carry is left out, and so is their scattering of phonons. That scattering would lower the lattice's part, above all where the spins are disordered. In our test at 300 K, MnF₂, MnO and MnTe, and NiO and Fe₂O₃ with a U, came out at 0.7 to 1.4 times their measured conductivities, but Cr₂O₃ at 3.4 times.", "An element's sites are numbered in the order in which the structure lists them.", "Wavevectors q are in the reciprocal axes of the conventional cell.", "The remaining notes are on the crystal's structure and ground state.", "The gap of a halide in r²SCAN+rVV10 is typically 25 to 35% too narrow, by our tests.", "r²SCAN+rVV10 can choose the wrong magnetic order, or give one to a crystal that really has none."], "caution": "Some of these results are doubtful; see the notes after them.", "structure": {"cell": {"a": 8.008, "b": 13.444, "c": 7.681, "beta": 110.86}, "sites": [["K", "2a", 0, 0, 0], ["K", "2a", 0, 0.324, 0], ["K", "2b", 0, 0.8437, 0.5], ["Gd", "2a", 0, 0.6581, 0], ["Br", "4c", 0.2075, 0.6615, 0.7689], ["Br", "4c", 0.2223, 0.8084, 0.2252], ["Br", "4c", 0.2287, 0.5103, 0.2281]], "relaxed_in": "r²SCAN+rVV10", "starting_structure": "a calculated one, made by putting other elements into a structure from the Materials Project or the Crystallography Open Database and relaxing it with the learned potential PET-OMat"}, "values": {"conductivity_W_per_m_K": null}, "ground_state": {"method": "r²SCAN+rVV10", "program": "dft", "energy_above_hull_meV_per_atom": 60, "magnetic_order": "ferromagnetic", "kind_of_order_is_decided_in_this_method": false}, "notes_on_the_results": {"notes": ["The conductivity isn't settled, since the fitted force constants give imaginary phonons, among them one of 5i cm⁻¹ at q = (1/2, 1/2, 1/2) (in the Brillouin zone of C2), with 64% of its kinetic energy on Br (22% on Br2 and 22% on Br3) and 31% on K (18% on K2 and 11% on K3), which may be the fit's error or a real instability.", "With the imaginary modes simply left out, phono3py gives 0.51 W/(m K) at 300 K, as a mean over directions, with principal values from 0.34 to 0.63. That is by relaxation times and tunnelling, and without four-phonon scattering. It may be far off, and counts as no value. In our test in DFT, five real crystals with modes of up to 110i cm⁻¹ came out at 0.3 to 1.9 times their measured conductivities.", "Its harmonic spectrum, by frozen waves, leaves it unsettled whether any mode is imaginary. The lowest came out at 2i cm⁻¹ at q = (1/2, 1/2, 1/2).", "The remaining notes are on the crystal's structure and ground state.", "The magnetic order is undecided, since the lowest states are too close to rank with confidence. The spins lie 7.7 Å or more apart and hardly couple, so they would be paramagnetic at all but the lowest temperatures."]}, "run_times": {"this_property": ["Drawing of randomly displaced supercells: 2 s on 4 vCPUs (AMD EPYC).", "r²SCAN+rVV10 single point, 136 runs (spin-polarised): from 7 s (40 atoms, 2 k-points) to 86 s (50 atoms, 4 k-points) on 16 vCPUs, summing to 49 min.", "r²SCAN+rVV10 single point, 10 runs (spin-polarised): from 27 s to 53 s (both of those: 30 atoms, 2 k-points) on 4 vCPUs (Intel Xeon), summing to 6.8 min.", "PBEsol single point (10 atoms, 3×3×3 k-mesh, spin-polarised): 20 s on 4 vCPUs (Intel Xeon).", "PBEsol relaxation (10 atoms, 3×3×3 k-mesh, spin-polarised, 6 steps): 45 s on 4 vCPUs (Intel Xeon).", "PBEsol relaxation (10 atoms, 96 k-points, spin-polarised, 2 steps): 56 s on 16 vCPUs (Intel Xeon).", "PBEsol single point with band energies, 2 runs (10 atoms, 96 k-points, spin-polarised): 24 s (bands at 47 k-points) and 30 s (bands at 82 k-points) on 16 vCPUs (Intel Xeon).", "PBEsol DFPT permittivity and Born charges with their ground state (10 atoms, 32 k-points, further k-points of its own for the field's response, spin-polarised): 40 s on 16 vCPUs (Intel Xeon).", "phono3py, harmonic phonons, after a fit of force constants to given forces (10 atoms, 990 q-points): 84 s on 16 vCPUs (AMD EPYC).", "phono3py, phonon Boltzmann transport by relaxation times with three-phonon scattering, after a fit of force constants to given forces (10 atoms, 990 q-points): 3.4 min on 16 vCPUs (AMD EPYC).", "Together these used 15 vCPU-hours."]}}